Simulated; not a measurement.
{"formula": "Ba2MgWO6", "space_group": "Fm-3m", "property": "point defect", "of": {"defect": "Li on Mg's site"}, "method": {"name": "HSE06 supercell at one k-point, with the atoms held where r²SCAN left them after a search in PBEsol, and corrected for its size", "program": "VASP 6.6.1, with our DFT code for the band gap and the permittivities, and pydefect 0.10.1 for the correction", "known_error": "Only two deep acceptors' levels were checked, which were 0.06 and 0.13 eV deeper than measured."}, "notes": ["Only the nearest neighbours are listed, so longer bonds may be left out.", "In such a compound of W, HSE06's gap may be too wide as well as too narrow, and the levels' depths err with it.", "The remaining notes are on the crystal's structure and ground state.", "In a wide-gap oxide of Ti, V, Nb, Ta, Mo or W, the gap in r²SCAN is typically 0 to 15% below the measured edge of absorption, by our tests."], "caution": "Some of these results are doubtful; see the notes after them.", "values": {"host_band_gap_eV": 4.32, "stable_charges": null, "transition_levels": [{"charges": "+2/-1", "above_valence_band_eV": null, "below_conduction_band_eV": null}]}, "structure": {"cell": {"a": 8.113}, "sites": [["Ba", "8c", 0.25, 0.25, 0.25], ["Mg", "4a", 0, 0, 0], ["W", "4b", 0.5, 0.5, 0.5], ["O", "24e", 0.262, 0, 0]], "relaxed_in": "r²SCAN", "starting_structure": "a measured one from the Crystallography Open Database"}, "ground_state": {"method": "r²SCAN", "program": "our DFT code", "energy_above_hull_meV_per_atom": 0, "magnetic_order": "none"}, "notes_on_the_results": {"notes": ["Charges from +3 to −1 were calculated, in a supercell of 60 atoms whose images lie 9.9 Å apart. There, at one mean-value k-point, away from Γ, VASP relaxed 15 defect structures with PBEsol, and then, with r²SCAN, the best at each charge that the defect held. A relaxation stops, often at its first step in the second functional, once it is predicted to gain under 4 meV more in the first or 8 meV in the second, and that gain is counted. One that runs out of steps may have up to 50 meV left. The size correction (after Kumagai and Oba) uses a static permittivity of 21.", "VASP then ran HSE06 on four of the defect's structures and on the perfect cell, with the atoms held. Those are the states that were stable in r²SCAN or might become so, and the hybrid hasn't tested any other charge. The valence-band top is the perfect cell's highest level, moved by r²SCAN's step from its k-point to the true top, and the gap of 4.3 eV is HSE06's by our DFT code. These values leave out spin–orbit coupling, which narrows the ground state's gap by 0.03 eV.", "The study in r²SCAN has these doubts. The closed shell at a charge of +1 came out unstable beside a stable open one, from whose structure it wasn't started. So a lower form or spin of it may have been missed, and its energy and levels aren't settled. The hybrid ran only on its structures, so a level beside a charge of +1 isn't settled here either.", "As the Fermi level rises through the gap, the defect's charge seems to go from +2 to −1. (+2/−1) isn't settled, and came out 0.79 eV above the valence-band top and 3.53 eV below the conduction-band bottom. It takes more than one electron at once (negative U), and there the charge +1 lies 0.68 eV higher and 0 lies 0.35 eV higher.", "Counting from the valence-band top, the study from r²SCAN's energies, in the same gap, has (+2/−1) at 0.68 eV. Not all of that study's levels are settled.", "At a charge of −1, it has 6 O at 2.14 to 2.20 Å, where Mg had 6 O at 2.13 Å. At a charge of +2, with one unpaired electron and 87% of the atoms' spin on two O, it has 6 O at 1.90 to 2.31 Å, where Mg had 6 O at 2.13 Å, and lies 0.4 Å off the site, and one O atom has moved 1.6 Å off its site, and two O have formed a bond of 1.36 Å.", "At a charge of +2, HSE06 leaves a force of 1.9 eV/Å, net of any in the perfect cell, on an atom, so that state might gain up to some tenths of an eV by relaxing."]}, "run_times": {"this_property": ["Our DFT code, HSE06 single point (10 atoms, 4×4×4 k-mesh): 11 s on 16 vCPUs (AMD EPYC).", "Our DFT code, r²SCAN single point with band energies (10 atoms, 5×5×5 k-mesh, bands at 4 k-points): 7 s on 4 vCPUs (Intel Xeon Platinum 8488C).", "Our DFT code, r²SCAN DFPT Γ-point phonons, permittivity and Born charges with their ground state (10 atoms, 4×4×4 k-mesh, further k-points of its own for the field's response): 27 s on 4 vCPUs (AMD EPYC).", "pydefect, finite-size charge corrections, 23 runs: 2 to 3 s each on 4 vCPUs (AMD EPYC), summing to 61 s.", "Its runs, timed or not, include those on the perfect crystal, and the semilocal search for the defect's structures."]}}